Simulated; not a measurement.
{"material": "amorphous Nb₀.₉Zr₀.₁O₂.₄₅ on GaN", "family": "amorphous insulators on GaN and silicon carbide", "design": {"channel": "GaN", "host": "Nb", "guest": "Zr", "share": 0.1, "nitrogen": 0}, "what": "one periodic stack of amorphous Nb₀.₉Zr₀.₁O₂.₄₅ and GaN(0001), with two interfaces", "formula": "Ga120Nb28Zr3H18N120O85", "method": "Quenched from the melt with the learned potential PET-MAD, and partly relaxed in r²SCAN with the channel's inner planes held. The barriers use this stack's line-up, HSE06 edges for the channel, and dielectric-dependent PBE0 edges for the vibrating glass. The channel is two mirrored halves, whose backs are capped with hydrogen and face each other across a gap.", "check_against_measurements": {"summary": "Barriers for holes were compared with 18 photoemission values from three groups, mostly of simple oxides on GaN. A change of insulator within one group's values was 0.63 eV off, against 1.03 eV for predicting no change, but among the metal oxides alone it was hardly better than predicting no change. Barriers for electrons failed the same check (1.6 eV off, no better than no change), and oxynitrides, the interface's own dipole and the other properties are unchecked.", "properties": {"barrier for holes": {"bar": "missed, with an error in a change of 0.63 eV, where 0.5 was allowed and predicting no change gives 1.03", "least_change_taken_as_resolved": "0.65 eV"}}, "failed": {"barrier for electrons": "an error in a change of 1.63 eV, against a bar of 0.50 and 1.60 for predicting no change"}}, "known_limit": "Against 12 measured cases on GaN and SiC, ten of this method's conduction edges were within about 0.8 eV, as often high as low. MgO's was about 3 eV too low, and that of an oxide of Al and Ti 1.5 eV too high. So a change in the barrier for electrons between insulators was no better than predicting none.", "caveats": ["By our own rule, a cell is partly crystallised if its cations' strongest Bragg peak is over half a perfect crystal's. Glassy ones have 0.15 to 0.4 of it, and some lie between.", "The hybrid's gaps of these glasses can miss those of real films by about 2 eV either way. Silica's is 9.9 eV against a measured 8.9 (Afanas'ev and Stesmans, 2000), and MgO's barriers on GaN are 2.3 eV for holes and 0.1 for electrons, against a measured 1.2 and 2.8 (Supardan and colleagues, 2019)."], "quench_ps": 13.8, "partly_crystallised": false, "strongest_bragg_peak_of_the_cations": 0.292, "barriers_ev": {"electrons": 1.048, "holes": 1.175}, "r2scan_gap_at_one_k_point_ev": 2.403, "largest_force_left_ev_angstrom": 0.097, "structure_from_learned_potential": {"lattice_angstrom": [[9.567, 5.524, 0.0], [-9.567, 5.524, 0.0], [0.0, 0.0, 50.021]], "sites_fractional": [["Ga", 0.9957, 0.504, 0.5603], ["Ga", 0.1603, 0.8349, 0.5615], ["Ga", 0.9931, 0.9997, 0.5583], ["Ga", 0.1598, 0.3334, 0.5608], ["Ga", 0.3259, 0.6668, 0.5604], ["Ga", 0.3251, 0.1712, 0.5635], ["Ga", 0.4976, 0.5019, 0.5609], ["Ga", 0.6597, 0.8316, 0.5617], ["Ga", 0.4955, 0.999, 0.5596], ["Ga", 0.6617, 0.3336, 0.5577], ["Ga", 0.8277, 0.668, 0.5601], ["Ga", 0.8268, 0.1682, 0.563], ["N", 0.162, 0.6702, 0.5475], ["N", 0.328, 0.0041, 0.5498], ["N", 0.1608, 0.1677, 0.5477], ["N", 0.3286, 0.5001, 0.5488], ["N", 0.4942, 0.8307, 0.5475], ["N", 0.4921, 0.3323, 0.5483], ["N", 0.6624, 0.6686, 0.5475], ["N", 0.8248, 0.0011, 0.5487], ["N", 0.6622, 0.1655, 0.5477], ["N", 0.8299, 0.5027, 0.5468], ["N", 0.9958, 0.833, 0.5473], ["N", 0.993, 0.3345, 0.5488], ["Ga", 0.1661, 0.6674, 0.5089], ["Ga", 0.3322, 0.0009, 0.5098], ["Ga", 0.1668, 0.1672, 0.509], ["Ga", 0.3329, 0.5001, 0.5094], ["Ga", 0.4996, 0.8325, 0.5089], ["Ga", 0.498, 0.3329, 0.5092], ["Ga", 0.6664, 0.6672, 0.5089], ["Ga", 0.8313, 0.0001, 0.5094], ["Ga", 0.6668, 0.1661, 0.5089], ["Ga", 0.8337, 0.5011, 0.5085], ["Ga", 0.9996, 0.8326, 0.5087], ["Ga", 0.9987, 0.3331, 0.5095], ["N", 0.0, 0.5, 0.4962], ["N", 0.1667, 0.8333, 0.4962], ["N", 0.0, 0.0, 0.4962], ["N", 0.1667, 0.3333, 0.4962], ["N", 0.3333, 0.6667, 0.4962], ["N", 0.3333, 0.1667, 0.4962], ["N", 0.5, 0.5, 0.4962], ["N", 0.6667, 0.8333, 0.4962], ["N", 0.5, 0.0, 0.4962], ["N", 0.6667, 0.3333, 0.4962], ["N", 0.8333, 0.6667, 0.4962], ["N", 0.8333, 0.1667, 0.4962], ["Ga", 0.0, 0.5, 0.4571], ["Ga", 0.1667, 0.8333, 0.4571], ["Ga", 0.0, 0.0, 0.4571], ["Ga", 0.1667, 0.3333, 0.4571], ["Ga", 0.3333, 0.6667, 0.4571], ["Ga", 0.3333, 0.1667, 0.4571], ["Ga", 0.5, 0.5, 0.4571], ["Ga", 0.6667, 0.8333, 0.4571], ["Ga", 0.5, 0.0, 0.4571], ["Ga", 0.6667, 0.3333, 0.4571], ["Ga", 0.8333, 0.6667, 0.4571], ["Ga", 0.8333, 0.1667, 0.4571], ["N", 0.1667, 0.6667, 0.4443], ["N", 0.3333, 1.0, 0.4443], ["N", 0.1667, 0.1667, 0.4443], ["N", 0.3333, 0.5, 0.4443], ["N", 0.5, 0.8333, 0.4443], ["N", 0.5, 0.3333, 0.4443], ["N", 0.6667, 0.6667, 0.4443], ["N", 0.8333, 1.0, 0.4443], ["N", 0.6667, 0.1667, 0.4443], ["N", 0.8333, 0.5, 0.4443], ["N", 0.0, 0.8333, 0.4443], ["N", 1.0, 0.3333, 0.4443], ["Ga", 0.1667, 0.6667, 0.4052], ["Ga", 0.3333, 1.0, 0.4052], ["Ga", 0.1667, 0.1667, 0.4052], ["Ga", 0.3333, 0.5, 0.4052], ["Ga", 0.5, 0.8333, 0.4052], ["Ga", 0.5, 0.3333, 0.4052], ["Ga", 0.6667, 0.6667, 0.4052], ["Ga", 0.8333, 1.0, 0.4052], ["Ga", 0.6667, 0.1667, 0.4052], ["Ga", 0.8333, 0.5, 0.4052], ["Ga", 0.0, 0.8333, 0.4052], ["Ga", 1.0, 0.3333, 0.4052], ["N", 0.0, 0.5, 0.3924], ["N", 0.1667, 0.8333, 0.3924], ["N", 0.0, 0.0, 0.3924], ["N", 0.1667, 0.3333, 0.3924], ["N", 0.3333, 0.6667, 0.3924], ["N", 0.3333, 0.1667, 0.3924], ["N", 0.5, 0.5, 0.3924], ["N", 0.6667, 0.8333, 0.3924], ["N", 0.5, 0.0, 0.3924], ["N", 0.6667, 0.3333, 0.3924], ["N", 0.8333, 0.6667, 0.3924], ["N", 0.8333, 0.1667, 0.3924], ["Ga", 0.0, 0.5, 0.3532], ["Ga", 0.1667, 0.8333, 0.3532], ["Ga", 0.0, 0.0, 0.3532], ["Ga", 0.1667, 0.3333, 0.3532], ["Ga", 0.3333, 0.6667, 0.3532], ["Ga", 0.3333, 0.1667, 0.3532], ["Ga", 0.5, 0.5, 0.3532], ["Ga", 0.6667, 0.8333, 0.3532], ["Ga", 0.5, 0.0, 0.3532], ["Ga", 0.6667, 0.3333, 0.3532], ["Ga", 0.8333, 0.6667, 0.3532], ["Ga", 0.8333, 0.1667, 0.3532], ["N", 0.1667, 0.6667, 0.3404], ["N", 0.3333, 1.0, 0.3404], ["N", 0.1667, 0.1667, 0.3404], ["N", 0.3333, 0.5, 0.3404], ["N", 0.5, 0.8333, 0.3404], ["N", 0.5, 0.3333, 0.3404], ["N", 0.6667, 0.6667, 0.3404], ["N", 0.8333, 1.0, 0.3404], ["N", 0.6667, 0.1667, 0.3404], ["N", 0.8333, 0.5, 0.3404], ["N", 0.0, 0.8333, 0.3404], ["N", 1.0, 0.3333, 0.3404], ["H", 0.3333, 1.0, 0.32], ["H", 0.1667, 0.1667, 0.32], ["H", 0.3333, 0.5, 0.32], ["H", 0.5, 0.8333, 0.32], ["H", 0.6667, 0.6667, 0.32], ["H", 0.6667, 0.1667, 0.32], ["H", 0.8333, 0.5, 0.32], ["H", 0.0, 0.8333, 0.32], ["H", 1.0, 0.3333, 0.32], ["Ga", 0.0062, 0.4992, 0.9995], ["Ga", 0.1596, 0.8322, 0.0004], ["Ga", 0.998, 0.0006, 0.0033], ["Ga", 0.1594, 0.3265, 0.0001], ["Ga", 0.3337, 0.6767, 0.0018], ["Ga", 0.3357, 0.168, 0.9989], ["Ga", 0.4975, 0.5052, 0.0015], ["Ga", 0.6685, 0.8415, 0.0001], ["Ga", 0.5004, 0.003, 0.9975], ["Ga", 0.6677, 0.3386, 1.0], ["Ga", 0.8354, 0.6686, 0.0019], ["Ga", 0.8325, 0.1709, 0.0012], ["N", 0.1631, 0.6683, 0.0139], ["N", 0.3318, 0.9985, 0.0113], ["N", 0.1706, 0.167, 0.0131], ["N", 0.3269, 0.5016, 0.0115], ["N", 0.5033, 0.8406, 0.0133], ["N", 0.4989, 0.3374, 0.0128], ["N", 0.6671, 0.6726, 0.0129], ["N", 0.8327, 0.0048, 0.014], ["N", 0.6635, 0.1703, 0.0127], ["N", 0.8381, 0.5005, 0.0124], ["N", 0.9979, 0.8339, 0.0146], ["N", 0.9994, 0.3334, 0.0137], ["Ga", 0.1655, 0.6666, 0.0522], ["Ga", 0.3337, 0.9996, 0.051], ["Ga", 0.1682, 0.1672, 0.0521], ["Ga", 0.3319, 0.5001, 0.0516], ["Ga", 0.5011, 0.8353, 0.0519], ["Ga", 0.4998, 0.3333, 0.0518], ["Ga", 0.667, 0.6682, 0.052], ["Ga", 0.8327, 0.0005, 0.0525], ["Ga", 0.6657, 0.1667, 0.0516], ["Ga", 0.8344, 0.4994, 0.0517], ["Ga", 0.0003, 0.8331, 0.0528], ["Ga", 0.9999, 0.3335, 0.0522], ["N", 0.0, 0.5, 0.0647], ["N", 0.1667, 0.8333, 0.0647], ["N", 0.0, 0.0, 0.0647], ["N", 0.1667, 0.3333, 0.0647], ["N", 0.3333, 0.6667, 0.0647], ["N", 0.3333, 0.1667, 0.0647], ["N", 0.5, 0.5, 0.0647], ["N", 0.6667, 0.8333, 0.0647], ["N", 0.5, 0.0, 0.0647], ["N", 0.6667, 0.3333, 0.0647], ["N", 0.8333, 0.6667, 0.0647], ["N", 0.8333, 0.1667, 0.0647], ["Ga", 0.0, 0.5, 0.1038], ["Ga", 0.1667, 0.8333, 0.1038], ["Ga", 0.0, 0.0, 0.1038], ["Ga", 0.1667, 0.3333, 0.1038], ["Ga", 0.3333, 0.6667, 0.1038], ["Ga", 0.3333, 0.1667, 0.1038], ["Ga", 0.5, 0.5, 0.1038], ["Ga", 0.6667, 0.8333, 0.1038], ["Ga", 0.5, 0.0, 0.1038], ["Ga", 0.6667, 0.3333, 0.1038], ["Ga", 0.8333, 0.6667, 0.1038], ["Ga", 0.8333, 0.1667, 0.1038], ["N", 0.1667, 0.6667, 0.1166], ["N", 0.3333, 1.0, 0.1166], ["N", 0.1667, 0.1667, 0.1166], ["N", 0.3333, 0.5, 0.1166], ["N", 0.5, 0.8333, 0.1166], ["N", 0.5, 0.3333, 0.1166], ["N", 0.6667, 0.6667, 0.1166], ["N", 0.8333, 1.0, 0.1166], ["N", 0.6667, 0.1667, 0.1166], ["N", 0.8333, 0.5, 0.1166], ["N", 0.0, 0.8333, 0.1166], ["N", 1.0, 0.3333, 0.1166], ["Ga", 0.1667, 0.6667, 0.1558], ["Ga", 0.3333, 1.0, 0.1558], ["Ga", 0.1667, 0.1667, 0.1558], ["Ga", 0.3333, 0.5, 0.1558], ["Ga", 0.5, 0.8333, 0.1558], ["Ga", 0.5, 0.3333, 0.1558], ["Ga", 0.6667, 0.6667, 0.1558], ["Ga", 0.8333, 1.0, 0.1558], ["Ga", 0.6667, 0.1667, 0.1558], ["Ga", 0.8333, 0.5, 0.1558], ["Ga", 0.0, 0.8333, 0.1558], ["Ga", 1.0, 0.3333, 0.1558], ["N", 0.0, 0.5, 0.1686], ["N", 0.1667, 0.8333, 0.1686], ["N", 0.0, 0.0, 0.1686], ["N", 0.1667, 0.3333, 0.1686], ["N", 0.3333, 0.6667, 0.1686], ["N", 0.3333, 0.1667, 0.1686], ["N", 0.5, 0.5, 0.1686], ["N", 0.6667, 0.8333, 0.1686], ["N", 0.5, 0.0, 0.1686], ["N", 0.6667, 0.3333, 0.1686], ["N", 0.8333, 0.6667, 0.1686], ["N", 0.8333, 0.1667, 0.1686], ["Ga", 0.0, 0.5, 0.2077], ["Ga", 0.1667, 0.8333, 0.2077], ["Ga", 0.0, 0.0, 0.2077], ["Ga", 0.1667, 0.3333, 0.2077], ["Ga", 0.3333, 0.6667, 0.2077], ["Ga", 0.3333, 0.1667, 0.2077], ["Ga", 0.5, 0.5, 0.2077], ["Ga", 0.6667, 0.8333, 0.2077], ["Ga", 0.5, 0.0, 0.2077], ["Ga", 0.6667, 0.3333, 0.2077], ["Ga", 0.8333, 0.6667, 0.2077], ["Ga", 0.8333, 0.1667, 0.2077], ["N", 0.1667, 0.6667, 0.2205], ["N", 0.3333, 1.0, 0.2205], ["N", 0.1667, 0.1667, 0.2205], ["N", 0.3333, 0.5, 0.2205], ["N", 0.5, 0.8333, 0.2205], ["N", 0.5, 0.3333, 0.2205], ["N", 0.6667, 0.6667, 0.2205], ["N", 0.8333, 1.0, 0.2205], ["N", 0.6667, 0.1667, 0.2205], ["N", 0.8333, 0.5, 0.2205], ["N", 0.0, 0.8333, 0.2205], ["N", 1.0, 0.3333, 0.2205], ["H", 0.3333, 1.0, 0.2409], ["H", 0.1667, 0.1667, 0.2409], ["H", 0.3333, 0.5, 0.2409], ["H", 0.5, 0.8333, 0.2409], ["H", 0.6667, 0.6667, 0.2409], ["H", 0.6667, 0.1667, 0.2409], ["H", 0.8333, 0.5, 0.2409], ["H", 0.0, 0.8333, 0.2409], ["H", 1.0, 0.3333, 0.2409], ["Nb", 0.1742, 0.6419, 0.8494], ["Zr", 0.7318, 0.7078, 0.7559], ["O", 0.8698, 0.0519, 0.9234], ["Nb", 0.1907, 0.2335, 0.6237], ["O", 0.6891, 0.3531, 0.5938], ["O", 0.3363, 0.7562, 0.9687], ["O", 0.6542, 0.3173, 0.7104], ["O", 0.0698, 0.5, 0.964], ["O", 0.9861, 0.9785, 0.5947], ["O", 0.4699, 0.4478, 0.6957], ["O", 0.6784, 0.5092, 0.6355], ["O", 0.4132, 0.7697, 0.7331], ["O", 0.2567, 0.5701, 0.9268], ["O", 0.5212, 0.5216, 0.5972], ["O", 0.1337, 0.3546, 0.7804], ["O", 0.631, 0.5008, 0.7473], ["Nb", 0.8563, 0.6498, 0.866], ["O", 0.1365, 0.8288, 0.5995], ["O", 0.9968, 0.1859, 0.6401], ["O", 0.6662, 0.8937, 0.9643], ["Nb", 0.6377, 0.5175, 0.9443], ["O", 0.6892, 0.2169, 0.9191], ["O", 0.7862, 0.2612, 0.8556], ["O", 0.9519, 0.7772, 0.8907], ["Zr", 0.8166, 0.3525, 0.8908], ["O", 0.9856, 0.5624, 0.8643], ["O", 0.7238, 0.6987, 0.7151], ["O", 0.0799, 0.9564, 0.9233], ["O", 0.1872, 0.5075, 0.8356], ["O", 0.5283, 0.3647, 0.9218], ["Nb", 0.0219, 0.4058, 0.7691], ["O", 0.9933, 0.7998, 0.6829], ["Nb", 0.6378, 0.4813, 0.7097], ["O", 0.301, 0.1974, 0.5995], ["Nb", 0.408, 0.5514, 0.6708], ["O", 0.9878, 0.6232, 0.9257], ["O", 0.157, 0.2632, 0.9171], ["O", 0.827, 0.8129, 0.6389], ["O", 0.7022, 0.6652, 0.7971], ["O", 0.1466, 0.3228, 0.5974], ["Nb", 0.6328, 0.6508, 0.6226], ["O", 0.5108, 0.5364, 0.9645], ["O", 0.7127, 0.6918, 0.8562], ["O", 0.9776, 0.9794, 0.9674], ["O", 0.6482, 0.0806, 0.7278], ["O", 0.1583, 0.7123, 0.6985], ["O", 0.5332, 0.8084, 0.8243], ["Nb", 0.6896, 0.7801, 0.8251], ["O", 0.4811, 0.9479, 0.7789], ["O", 0.9513, 0.7326, 0.8299], ["O", 0.3606, 0.1653, 0.9621], ["O", 0.4774, 0.9972, 0.8593], ["O", 0.7479, 0.6745, 0.9222], ["O", 0.9117, 0.289, 0.7395], ["Zr", 0.449, 0.9274, 0.8198], ["O", 0.8345, 0.3572, 0.6392], ["O", 0.9809, 0.6786, 0.6377], ["Nb", 0.163, 0.6802, 0.6212], ["O", 0.2425, 0.4712, 0.6965], ["Nb", 0.5616, 0.9231, 0.7491], ["O", 0.5728, 0.93, 0.9108], ["O", 0.2954, 0.6757, 0.5967], ["O", 0.4114, 0.0733, 0.909], ["O", 0.2478, 0.797, 0.8249], ["O", 0.1157, 0.2713, 0.9645], ["O", 0.1163, 0.575, 0.6522], ["O", 0.9812, 0.3699, 0.9102], ["O", 0.6537, 0.9915, 0.641], ["O", 0.9149, 0.7328, 0.7667], ["O", 0.9976, 0.5366, 0.597], ["O", 0.4615, 0.6604, 0.6342], ["O", 0.6335, 0.8069, 0.5988], ["Nb", 0.8082, 0.4823, 0.6172], ["O", 0.32, 0.7308, 0.8753], ["Nb", 0.4225, 0.9135, 0.8921], ["O", 0.6804, 0.8588, 0.7602], ["O", 0.0042, 0.5593, 0.791], ["Nb", 0.7407, 0.2846, 0.8203], ["Nb", 0.7026, 0.0401, 0.9419], ["O", 0.853, 0.2804, 0.7943], ["Nb", 0.2549, 0.6288, 0.7129], ["O", 0.8427, 0.9511, 0.6901], ["Nb", 0.8904, 0.6311, 0.7989], ["Nb", 0.7952, 0.2626, 0.7095], ["Nb", 0.8289, 0.1764, 0.6373], ["Nb", 0.9923, 0.6208, 0.6773], ["O", 0.9338, 0.4528, 0.6971], ["O", 0.3307, 0.8287, 0.6379], ["O", 0.1261, 0.0322, 0.6393], ["Nb", 0.0056, 0.8748, 0.6212], ["O", 0.8185, 0.1691, 0.5999], ["O", 0.5034, 0.9723, 0.5955], ["O", 0.7899, 0.5601, 0.6843], ["O", 0.1487, 0.5531, 0.744], ["O", 0.5639, 0.1453, 0.8147], ["O", 0.7464, 0.4579, 0.8156], ["Nb", 0.5011, 0.1905, 0.9373], ["Nb", 0.1168, 0.3949, 0.9342], ["O", 0.8194, 0.6681, 0.5971], ["O", 0.826, 0.1836, 0.9645], ["Nb", 0.0428, 0.0903, 0.9364], ["O", 0.4144, 0.7084, 0.684], ["O", 0.8227, 0.6535, 0.9652], ["Nb", 0.9466, 0.7578, 0.9328], ["O", 0.2584, 0.8193, 0.9168], ["O", 0.7419, 0.4806, 0.884], ["O", 0.1058, 0.7928, 0.964], ["O", 0.6166, 0.654, 0.665], ["O", 0.5394, 0.0574, 0.9606], ["Nb", 0.816, 0.7909, 0.6804], ["O", 0.8315, 0.9438, 0.8227], ["Nb", 0.1928, 0.6978, 0.9444], ["O", 0.8026, 0.1834, 0.6784], ["O", 0.3024, 0.379, 0.6467], ["O", 0.6552, 0.3674, 0.9634], ["Nb", 0.5, 0.8571, 0.6221]]}, "structure_after_r2scan": {"lattice_angstrom": [[9.567, 5.524, 0.0], [-9.567, 5.524, 0.0], [0.0, 0.0, 50.021]], "sites_fractional": [["Ga", 0.9999, 0.502, 0.56], ["Ga", 0.1647, 0.8325, 0.5611], ["Ga", 0.9976, 0.9981, 0.5586], ["Ga", 0.1641, 0.3312, 0.5611], ["Ga", 0.3307, 0.6648, 0.5599], ["Ga", 0.3298, 0.1685, 0.5629], ["Ga", 0.5021, 0.5002, 0.561], ["Ga", 0.6641, 0.8295, 0.5615], ["Ga", 0.4998, 0.9966, 0.56], ["Ga", 0.6666, 0.3327, 0.5581], ["Ga", 0.832, 0.6662, 0.5603], ["Ga", 0.831, 0.1663, 0.5628], ["N", 0.1664, 0.6685, 0.5474], ["N", 0.3325, 0.0017, 0.5497], ["N", 0.165, 0.166, 0.5477], ["N", 0.3328, 0.498, 0.5488], ["N", 0.4987, 0.8291, 0.5474], ["N", 0.4971, 0.331, 0.5484], ["N", 0.6668, 0.6668, 0.5475], ["N", 0.8294, 0.9992, 0.5488], ["N", 0.6658, 0.1639, 0.5479], ["N", 0.8342, 0.5017, 0.5468], ["N", 0.9999, 0.8315, 0.5473], ["N", 0.9976, 0.3327, 0.5488], ["Ga", 0.1666, 0.6672, 0.5088], ["Ga", 0.333, 0.0007, 0.5098], ["Ga", 0.1671, 0.167, 0.509], ["Ga", 0.3334, 0.4997, 0.5094], ["Ga", 0.5002, 0.8325, 0.5089], ["Ga", 0.4989, 0.3328, 0.5092], ["Ga", 0.6669, 0.667, 0.509], ["Ga", 0.8321, 0.9999, 0.5094], ["Ga", 0.6671, 0.166, 0.509], ["Ga", 0.8341, 0.5011, 0.5085], ["Ga", 0.0, 0.8325, 0.5087], ["Ga", 0.9994, 0.3329, 0.5095], ["N", 0.0, 0.5, 0.4962], ["N", 0.1667, 0.8333, 0.4962], ["N", 0.0, 0.0, 0.4962], ["N", 0.1667, 0.3333, 0.4962], ["N", 0.3333, 0.6667, 0.4962], ["N", 0.3333, 0.1667, 0.4962], ["N", 0.5, 0.5, 0.4962], ["N", 0.6667, 0.8333, 0.4962], ["N", 0.5, 0.0, 0.4962], ["N", 0.6667, 0.3333, 0.4962], ["N", 0.8333, 0.6667, 0.4962], ["N", 0.8333, 0.1667, 0.4962], ["Ga", 0.0, 0.5, 0.4571], ["Ga", 0.1667, 0.8333, 0.4571], ["Ga", 0.0, 0.0, 0.4571], ["Ga", 0.1667, 0.3333, 0.4571], ["Ga", 0.3333, 0.6667, 0.4571], ["Ga", 0.3333, 0.1667, 0.4571], ["Ga", 0.5, 0.5, 0.4571], ["Ga", 0.6667, 0.8333, 0.4571], ["Ga", 0.5, 0.0, 0.4571], ["Ga", 0.6667, 0.3333, 0.4571], ["Ga", 0.8333, 0.6667, 0.4571], ["Ga", 0.8333, 0.1667, 0.4571], ["N", 0.1667, 0.6667, 0.4443], ["N", 0.3333, 1.0, 0.4443], ["N", 0.1667, 0.1667, 0.4443], ["N", 0.3333, 0.5, 0.4443], ["N", 0.5, 0.8333, 0.4443], ["N", 0.5, 0.3333, 0.4443], ["N", 0.6667, 0.6667, 0.4443], ["N", 0.8333, 1.0, 0.4443], ["N", 0.6667, 0.1667, 0.4443], ["N", 0.8333, 0.5, 0.4443], ["N", 0.0, 0.8333, 0.4443], ["N", 1.0, 0.3333, 0.4443], ["Ga", 0.1667, 0.6667, 0.4052], ["Ga", 0.3333, 1.0, 0.4052], ["Ga", 0.1667, 0.1667, 0.4052], ["Ga", 0.3333, 0.5, 0.4052], ["Ga", 0.5, 0.8333, 0.4052], ["Ga", 0.5, 0.3333, 0.4052], ["Ga", 0.6667, 0.6667, 0.4052], ["Ga", 0.8333, 1.0, 0.4052], ["Ga", 0.6667, 0.1667, 0.4052], ["Ga", 0.8333, 0.5, 0.4052], ["Ga", 0.0, 0.8333, 0.4052], ["Ga", 1.0, 0.3333, 0.4052], ["N", 0.0, 0.5, 0.3924], ["N", 0.1667, 0.8333, 0.3924], ["N", 0.0, 0.0, 0.3924], ["N", 0.1667, 0.3333, 0.3924], ["N", 0.3333, 0.6667, 0.3924], ["N", 0.3333, 0.1667, 0.3924], ["N", 0.5, 0.5, 0.3924], ["N", 0.6667, 0.8333, 0.3924], ["N", 0.5, 0.0, 0.3924], ["N", 0.6667, 0.3333, 0.3924], ["N", 0.8333, 0.6667, 0.3924], ["N", 0.8333, 0.1667, 0.3924], ["Ga", 0.0, 0.5, 0.3532], ["Ga", 0.1667, 0.8333, 0.3532], ["Ga", 0.0, 0.0, 0.3532], ["Ga", 0.1667, 0.3333, 0.3532], ["Ga", 0.3333, 0.6667, 0.3532], ["Ga", 0.3333, 0.1667, 0.3532], ["Ga", 0.5, 0.5, 0.3532], ["Ga", 0.6667, 0.8333, 0.3532], ["Ga", 0.5, 0.0, 0.3532], ["Ga", 0.6667, 0.3333, 0.3532], ["Ga", 0.8333, 0.6667, 0.3532], ["Ga", 0.8333, 0.1667, 0.3532], ["N", 0.1667, 0.6667, 0.3404], ["N", 0.3333, 1.0, 0.3404], ["N", 0.1667, 0.1667, 0.3404], ["N", 0.3333, 0.5, 0.3404], ["N", 0.5, 0.8333, 0.3404], ["N", 0.5, 0.3333, 0.3404], ["N", 0.6667, 0.6667, 0.3404], ["N", 0.8333, 1.0, 0.3404], ["N", 0.6667, 0.1667, 0.3404], ["N", 0.8333, 0.5, 0.3404], ["N", 0.0, 0.8333, 0.3404], ["N", 1.0, 0.3333, 0.3404], ["H", 0.3333, 1.0, 0.32], ["H", 0.1667, 0.1667, 0.32], ["H", 0.3333, 0.5, 0.32], ["H", 0.5, 0.8333, 0.32], ["H", 0.6667, 0.6667, 0.32], ["H", 0.6667, 0.1667, 0.32], ["H", 0.8333, 0.5, 0.32], ["H", 0.0, 0.8333, 0.32], ["H", 1.0, 0.3333, 0.32], ["Ga", 0.0091, 0.498, 0.9994], ["Ga", 0.1611, 0.8303, 0.0], ["Ga", 0.9997, 0.9995, 0.0029], ["Ga", 0.1608, 0.3246, 0.0001], ["Ga", 0.3361, 0.6753, 0.0019], ["Ga", 0.3376, 0.1663, 0.9985], ["Ga", 0.5001, 0.504, 0.001], ["Ga", 0.6699, 0.8402, 0.9998], ["Ga", 0.502, 0.0015, 0.9975], ["Ga", 0.6697, 0.3371, 0.9997], ["Ga", 0.8371, 0.6672, 0.0015], ["Ga", 0.8335, 0.1692, 0.0009], ["N", 0.1657, 0.6674, 0.0139], ["N", 0.3333, 0.997, 0.0112], ["N", 0.1726, 0.1653, 0.013], ["N", 0.3295, 0.5001, 0.0113], ["N", 0.5054, 0.84, 0.0134], ["N", 0.5009, 0.3363, 0.0125], ["N", 0.6691, 0.6715, 0.0126], ["N", 0.8345, 0.0037, 0.0138], ["N", 0.665, 0.169, 0.0125], ["N", 0.8401, 0.4993, 0.0123], ["N", 0.9996, 0.8326, 0.0143], ["N", 0.0006, 0.3315, 0.0137], ["Ga", 0.1657, 0.6666, 0.0522], ["Ga", 0.3338, 0.9994, 0.0509], ["Ga", 0.1684, 0.1669, 0.0519], ["Ga", 0.3323, 0.4998, 0.0515], ["Ga", 0.5014, 0.8355, 0.052], ["Ga", 0.4999, 0.3331, 0.0516], ["Ga", 0.6673, 0.6682, 0.0518], ["Ga", 0.8328, 0.0005, 0.0523], ["Ga", 0.6659, 0.1666, 0.0515], ["Ga", 0.8346, 0.4993, 0.0515], ["Ga", 0.0003, 0.8329, 0.0526], ["Ga", 0.9999, 0.3333, 0.0522], ["N", 0.0, 0.5, 0.0647], ["N", 0.1667, 0.8333, 0.0647], ["N", 0.0, 0.0, 0.0647], ["N", 0.1667, 0.3333, 0.0647], ["N", 0.3333, 0.6667, 0.0647], ["N", 0.3333, 0.1667, 0.0647], ["N", 0.5, 0.5, 0.0647], ["N", 0.6667, 0.8333, 0.0647], ["N", 0.5, 0.0, 0.0647], ["N", 0.6667, 0.3333, 0.0647], ["N", 0.8333, 0.6667, 0.0647], ["N", 0.8333, 0.1667, 0.0647], ["Ga", 0.0, 0.5, 0.1038], ["Ga", 0.1667, 0.8333, 0.1038], ["Ga", 0.0, 0.0, 0.1038], ["Ga", 0.1667, 0.3333, 0.1038], ["Ga", 0.3333, 0.6667, 0.1038], ["Ga", 0.3333, 0.1667, 0.1038], ["Ga", 0.5, 0.5, 0.1038], ["Ga", 0.6667, 0.8333, 0.1038], ["Ga", 0.5, 0.0, 0.1038], ["Ga", 0.6667, 0.3333, 0.1038], ["Ga", 0.8333, 0.6667, 0.1038], ["Ga", 0.8333, 0.1667, 0.1038], ["N", 0.1667, 0.6667, 0.1166], ["N", 0.3333, 1.0, 0.1166], ["N", 0.1667, 0.1667, 0.1166], ["N", 0.3333, 0.5, 0.1166], ["N", 0.5, 0.8333, 0.1166], ["N", 0.5, 0.3333, 0.1166], ["N", 0.6667, 0.6667, 0.1166], ["N", 0.8333, 1.0, 0.1166], ["N", 0.6667, 0.1667, 0.1166], ["N", 0.8333, 0.5, 0.1166], ["N", 0.0, 0.8333, 0.1166], ["N", 1.0, 0.3333, 0.1166], ["Ga", 0.1667, 0.6667, 0.1558], ["Ga", 0.3333, 1.0, 0.1558], ["Ga", 0.1667, 0.1667, 0.1558], ["Ga", 0.3333, 0.5, 0.1558], ["Ga", 0.5, 0.8333, 0.1558], ["Ga", 0.5, 0.3333, 0.1558], ["Ga", 0.6667, 0.6667, 0.1558], ["Ga", 0.8333, 1.0, 0.1558], ["Ga", 0.6667, 0.1667, 0.1558], ["Ga", 0.8333, 0.5, 0.1558], ["Ga", 0.0, 0.8333, 0.1558], ["Ga", 1.0, 0.3333, 0.1558], ["N", 0.0, 0.5, 0.1686], ["N", 0.1667, 0.8333, 0.1686], ["N", 0.0, 0.0, 0.1686], ["N", 0.1667, 0.3333, 0.1686], ["N", 0.3333, 0.6667, 0.1686], ["N", 0.3333, 0.1667, 0.1686], ["N", 0.5, 0.5, 0.1686], ["N", 0.6667, 0.8333, 0.1686], ["N", 0.5, 0.0, 0.1686], ["N", 0.6667, 0.3333, 0.1686], ["N", 0.8333, 0.6667, 0.1686], ["N", 0.8333, 0.1667, 0.1686], ["Ga", 0.0, 0.5, 0.2077], ["Ga", 0.1667, 0.8333, 0.2077], ["Ga", 0.0, 0.0, 0.2077], ["Ga", 0.1667, 0.3333, 0.2077], ["Ga", 0.3333, 0.6667, 0.2077], ["Ga", 0.3333, 0.1667, 0.2077], ["Ga", 0.5, 0.5, 0.2077], ["Ga", 0.6667, 0.8333, 0.2077], ["Ga", 0.5, 0.0, 0.2077], ["Ga", 0.6667, 0.3333, 0.2077], ["Ga", 0.8333, 0.6667, 0.2077], ["Ga", 0.8333, 0.1667, 0.2077], ["N", 0.1667, 0.6667, 0.2205], ["N", 0.3333, 1.0, 0.2205], ["N", 0.1667, 0.1667, 0.2205], ["N", 0.3333, 0.5, 0.2205], ["N", 0.5, 0.8333, 0.2205], ["N", 0.5, 0.3333, 0.2205], ["N", 0.6667, 0.6667, 0.2205], ["N", 0.8333, 1.0, 0.2205], ["N", 0.6667, 0.1667, 0.2205], ["N", 0.8333, 0.5, 0.2205], ["N", 0.0, 0.8333, 0.2205], ["N", 1.0, 0.3333, 0.2205], ["H", 0.3333, 1.0, 0.2409], ["H", 0.1667, 0.1667, 0.2409], ["H", 0.3333, 0.5, 0.2409], ["H", 0.5, 0.8333, 0.2409], ["H", 0.6667, 0.6667, 0.2409], ["H", 0.6667, 0.1667, 0.2409], ["H", 0.8333, 0.5, 0.2409], ["H", 0.0, 0.8333, 0.2409], ["H", 1.0, 0.3333, 0.2409], ["Nb", 0.1688, 0.6367, 0.8471], ["Zr", 0.7725, 0.699, 0.7552], ["O", 0.8688, 0.0444, 0.9231], ["Nb", 0.2018, 0.2242, 0.6234], ["O", 0.7067, 0.3528, 0.5937], ["O", 0.3445, 0.7489, 0.9683], ["O", 0.6718, 0.2984, 0.7109], ["O", 0.0778, 0.4953, 0.9646], ["O", 0.0007, 0.9771, 0.5949], ["O", 0.4925, 0.4388, 0.6962], ["O", 0.6917, 0.5034, 0.6351], ["O", 0.4379, 0.7397, 0.7342], ["O", 0.2537, 0.5623, 0.9254], ["O", 0.5346, 0.5168, 0.5971], ["O", 0.1423, 0.313, 0.7805], ["O", 0.6718, 0.4919, 0.7475], ["Nb", 0.8687, 0.625, 0.8664], ["O", 0.1479, 0.8217, 0.5991], ["O", 0.0077, 0.1723, 0.6393], ["O", 0.6675, 0.8881, 0.964], ["Nb", 0.6428, 0.5098, 0.9436], ["O", 0.688, 0.2025, 0.9191], ["O", 0.7896, 0.2361, 0.855], ["O", 0.9649, 0.756, 0.8903], ["Zr", 0.8202, 0.3332, 0.8897], ["O", 0.983, 0.5267, 0.8667], ["O", 0.7427, 0.6834, 0.7148], ["O", 0.0763, 0.9467, 0.9222], ["O", 0.1896, 0.5023, 0.8363], ["O", 0.5309, 0.3566, 0.9212], ["Nb", 0.0362, 0.3716, 0.7693], ["O", 0.0093, 0.7799, 0.684], ["Nb", 0.6593, 0.4654, 0.7098], ["O", 0.3105, 0.1881, 0.5992], ["Nb", 0.4257, 0.5375, 0.6711], ["O", 0.9948, 0.6122, 0.9268], ["O", 0.1604, 0.2558, 0.9175], ["O", 0.8424, 0.8076, 0.6394], ["O", 0.7413, 0.6527, 0.796], ["O", 0.1593, 0.3173, 0.5976], ["Nb", 0.6478, 0.6448, 0.6225], ["O", 0.5173, 0.5303, 0.9639], ["O", 0.7418, 0.6801, 0.8522], ["O", 0.9801, 0.9738, 0.9671], ["O", 0.6687, 0.0547, 0.7269], ["O", 0.174, 0.6879, 0.7002], ["O", 0.5707, 0.8092, 0.8236], ["Nb", 0.7222, 0.7741, 0.8221], ["O", 0.5086, 0.9297, 0.7779], ["O", 0.9979, 0.7001, 0.8318], ["O", 0.3634, 0.161, 0.9617], ["O", 0.4877, 0.9849, 0.8584], ["O", 0.7565, 0.6637, 0.9211], ["O", 0.9293, 0.2644, 0.7388], ["Zr", 0.4692, 0.914, 0.8189], ["O", 0.8477, 0.3486, 0.6394], ["O", 0.9953, 0.6712, 0.6377], ["Nb", 0.1762, 0.6746, 0.6209], ["O", 0.2598, 0.4517, 0.6966], ["Nb", 0.5869, 0.8995, 0.7489], ["O", 0.5692, 0.9188, 0.9108], ["O", 0.3083, 0.6694, 0.5966], ["O", 0.4144, 0.0694, 0.9078], ["O", 0.2697, 0.7838, 0.8207], ["O", 0.1166, 0.2639, 0.9648], ["O", 0.1277, 0.5626, 0.6515], ["O", 0.9748, 0.3491, 0.9124], ["O", 0.6659, 0.9827, 0.6404], ["O", 0.9545, 0.7216, 0.7667], ["O", 0.0087, 0.5308, 0.5967], ["O", 0.4783, 0.6559, 0.6345], ["O", 0.6445, 0.8025, 0.5985], ["Nb", 0.8253, 0.4768, 0.618], ["O", 0.3057, 0.7278, 0.8739], ["Nb", 0.4236, 0.9096, 0.8915], ["O", 0.7089, 0.841, 0.7616], ["O", 0.0195, 0.5303, 0.7897], ["Nb", 0.7538, 0.2658, 0.8195], ["Nb", 0.7025, 0.0338, 0.9415], ["O", 0.8662, 0.2537, 0.7943], ["Nb", 0.2733, 0.6056, 0.7145], ["O", 0.864, 0.9371, 0.691], ["Nb", 0.9214, 0.6159, 0.7988], ["Nb", 0.8093, 0.2411, 0.7096], ["Nb", 0.8409, 0.1663, 0.6369], ["Nb", 0.0109, 0.6035, 0.6781], ["O", 0.9488, 0.4349, 0.6977], ["O", 0.3409, 0.8196, 0.638], ["O", 0.14, 0.0219, 0.6395], ["Nb", 0.0181, 0.8683, 0.6208], ["O", 0.8286, 0.1637, 0.5996], ["O", 0.5114, 0.9653, 0.5955], ["O", 0.8055, 0.5406, 0.6839], ["O", 0.1689, 0.5224, 0.7452], ["O", 0.5766, 0.1317, 0.8128], ["O", 0.7714, 0.4441, 0.8151], ["Nb", 0.5029, 0.1834, 0.9368], ["Nb", 0.1184, 0.3864, 0.9348], ["O", 0.8321, 0.6681, 0.5974], ["O", 0.8257, 0.1768, 0.9643], ["Nb", 0.0424, 0.0819, 0.9358], ["O", 0.4274, 0.6915, 0.6843], ["O", 0.8267, 0.6472, 0.9649], ["Nb", 0.954, 0.7478, 0.9329], ["O", 0.2622, 0.8164, 0.9171], ["O", 0.7437, 0.4612, 0.8849], ["O", 0.1123, 0.7883, 0.9639], ["O", 0.6335, 0.6438, 0.6649], ["O", 0.5388, 0.0504, 0.9605], ["Nb", 0.8346, 0.7775, 0.6805], ["O", 0.8729, 0.9315, 0.8204], ["Nb", 0.2008, 0.6915, 0.9441], ["O", 0.8173, 0.169, 0.6776], ["O", 0.3195, 0.3694, 0.6461], ["O", 0.6597, 0.3607, 0.9629], ["Nb", 0.5113, 0.8488, 0.6217]]}, "definitions": "The barrier for holes is the channel's valence edge less the insulator's, and that for electrons is the insulator's conduction edge less the channel's. By our own rule, the glass's valence edge passes over one filled level for every 20 anions, which in oxides usually puts it 0.2 to 0.7 eV under the highest, and with nitrogen can put it further. Its conduction edge passes over up to as many empty levels that are spread over fewer than ten atoms.", "run_times": ["r²SCAN and HSE06 on the channel's crystal (4 atoms): 11 s on 16 vCPUs (Intel Xeon).", "melt, quench and vibrations of the glass with PET-MAD, 6 runs (100 atoms): 1,898 to 2,114 s each on 4 vCPUs (AMD EPYC).", "r²SCAN relaxation of the glass in the DFT code, 6 runs (100 atoms): 199 to 458 s each on 16 vCPUs (AMD EPYC).", "levels of the glass in the DFT code, once with HSE06 and twice with dielectric-dependent PBE0, 6 runs (100 atoms): 321 to 491 s each on 16 vCPUs (AMD EPYC, Intel Xeon).", "melt and quench of the insulator on the channel with PET-MAD, 10 runs (284 atoms): 733 to 1,708 s each on 16 vCPUs (AMD EPYC, Intel Xeon).", "r²SCAN relaxation of the stack in the DFT code, 10 runs (374 atoms): 460 to 1,990 s each on 16 vCPUs (Intel Xeon)."]}